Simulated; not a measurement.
{"formula": "Ba6Ni5O15", "space_group": "R32", "property": "infrared spectrum", "method": {"name": "PBEsol+U (U = 6.2 eV on Ni), from the harmonic vibrations at Γ and the Born charges", "program": "dft", "known_error": "In our tests of r²SCAN on 200 measured infrared and Raman lines of 41 crystals, half of the frequencies were within 1.6% and nine in ten within 7%, soft ones worst, but no intensity was compared with a measurement; none of those tests was in PBEsol+U."}, "notes": ["By symmetry, the optical modes are 11A1, seen in Raman spectra alone; 14A2, seen in infrared spectra alone; and 25E, seen in both Raman and infrared spectra.", "The lines are at their harmonic, transverse frequencies. Stability away from Γ wasn't calculated. Only some are described one by one, mostly the strongest. Intensities are areas, averaged over directions and for a mole of the formula as it's written. A relative one has the largest as 100, and is null where symmetry forbids the line. Brackets give the direction of the field that is absorbed. Only the main shares of the kinetic energy are given. A line with no motion named may still stretch bonds.", "The remaining notes are on the crystal's structure and ground state.", "In our tests on oxides of divalent Mn or Ni, the gap in r²SCAN with a U was mostly too narrow, by up to 1.8 eV.", "r²SCAN+U can choose the wrong magnetic order, or give one to a crystal that really has none."], "caution": "Some of these results are doubtful; see the notes after them.", "values": {"infrared_active_lines": 39, "strongest_line_cm-1": 547, "its_intensity_km_per_mol": 2525, "total_intensity_km_per_mol": 14851, "highest_polar_longitudinal_frequency_cm-1": 652, "lines": [{"frequency_cm-1": 68, "symmetry": "E (⊥ c)", "relative_intensity": 2, "raman_active": true, "kinetic_energy": "Ba 95%"}, {"frequency_cm-1": 144, "symmetry": "E (⊥ c)", "relative_intensity": 26, "raman_active": true, "kinetic_energy": "Ba 46%, O 36%, Ni 18%"}, {"frequency_cm-1": 158, "symmetry": "E (⊥ c)", "relative_intensity": 18, "raman_active": true, "kinetic_energy": "O 51%, Ni 36%"}, {"frequency_cm-1": 163, "symmetry": "E (⊥ c)", "relative_intensity": 51, "raman_active": true, "kinetic_energy": "Ni 53%, Ba 28%, O 19%"}, {"frequency_cm-1": 168, "symmetry": "A2 (∥ c)", "relative_intensity": 47, "raman_active": false, "kinetic_energy": "Ba 40%, Ni 38%, O 22%"}, {"frequency_cm-1": 466, "symmetry": "A2 (∥ c)", "relative_intensity": 88, "raman_active": false, "kinetic_energy": "O 58%, Ni 42%", "motion": "stretches Ni–O"}, {"frequency_cm-1": 547, "symmetry": "A2 (∥ c)", "relative_intensity": 100, "raman_active": false, "kinetic_energy": "O 70%, Ni 30%", "motion": "stretches Ni–O"}, {"frequency_cm-1": 603, "symmetry": "E (⊥ c)", "relative_intensity": 74, "raman_active": true, "kinetic_energy": "O 68%, Ni 32%", "motion": "stretches Ni–O"}, {"frequency_cm-1": 610, "symmetry": "E (⊥ c)", "relative_intensity": 70, "raman_active": true, "kinetic_energy": "O 79%, Ni 21%", "motion": "stretches Ni–O"}, {"frequency_cm-1": 637, "symmetry": "A1", "relative_intensity": null, "raman_active": true, "kinetic_energy": "O 85%, Ni 15%", "motion": "stretches Ni–O"}], "all_absorbing_lines_cm-1": [68, 78, 83, 95, 102, 107, 111, 113, 125, 144, 158, 158, 163, 168, 178, 196, 234, 264, 264, 297, 325, 344, 367, 391, 399, 399, 405, 422, 429, 466, 480, 543, 547, 563, 570, 594, 603, 610, 616], "their_relative_intensities": [2, 2, 1, 7, 4, 5, 11, 0, 10, 26, 1, 18, 51, 47, 1, 0, 0, 9, 1, 0, 0, 1, 0, 8, 0, 1, 0, 3, 3, 88, 0, 3, 100, 2, 16, 9, 74, 70, 14]}, "structure": {"cell": {"a": 9.937, "c": 12.726}, "sites": [["Ba", "9d", 0.6487, 0, 0], ["Ba", "9e", 0.3356, 0, 0.5], ["Ni", "3a", 0, 0, 0], ["Ni", "6c", 0, 0, 0.2099], ["Ni", "6c", 0, 0, 0.4049], ["O", "9e", 0.8564, 0, 0.5], ["O", "18f", 0.0076, 0.1499, 0.6865], ["O", "18f", 0.014, 0.8596, 0.1239]], "relaxed_in": "r²SCAN+U (U = 2.4 eV on Ni)", "starting_structure": "a calculated one from the Materials Project"}, "ground_state": {"method": "r²SCAN+U", "program": "dft", "energy_above_hull_meV_per_atom": 0, "magnetic_order": "ferromagnetic", "kind_of_order_is_decided_in_this_method": false}, "notes_on_the_results": {"notes": ["Perturbation theory here doesn't take r²SCAN+U with spin, so the crystal was relaxed again in PBEsol+U, with a U of 6.2 eV on Ni. These results are for that crystal, and the structure that is given is the one from which it began. The new cell is 2.4% smaller, and its gap on the k-mesh is 1.23 eV.", "The second strongest line, at 466 cm⁻¹, is 88% as strong as the strongest, so a small error could make them change places.", "The Born charges, as means over directions and each element's atoms, are 3.04 for Ba, 2.27 for Ni and −1.97 for O.", "The remaining notes are on the crystal's structure and ground state.", "The magnetic order is undecided, since the lowest states are too close to rank with confidence. The spins lie 7.1 Å or more apart and hardly couple, so they would be paramagnetic at all but the lowest temperatures."]}, "run_times": {"this_property": ["PBEsol+U single point, 2 runs (26 atoms, spin-polarised): 1.9 min (32 k-points) and 2.5 min (108 k-points) on 4 vCPUs (Intel Xeon).", "PBEsol+U relaxation (26 atoms, 32 k-points, spin-polarised, 8 steps): 4.9 min on 16 vCPUs (Intel Xeon).", "PBEsol+U single point with band energies, 3 runs (26 atoms, 108 k-points, spin-polarised): from 36 s (bands at 26 k-points) to 2.2 min (bands at 43 k-points) on 16 vCPUs, summing to 4.8 min.", "PBEsol+U DFPT Γ-point phonons, permittivity and Born charges with their ground state (26 atoms, 80 k-points, 96-point k-mesh for the field's response in a reduced basis, spin-polarised): 52 min on 16 vCPUs (AMD EPYC).", "Together these used 17 vCPU-hours."]}}